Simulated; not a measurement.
{"formula": "C12H24Br8Fe2N24Zn", "space_group": "P-3", "property": "magnetic ground state among collinear orders", "method": {"name": "r²SCAN+rVV10", "program": "dft", "known_error": "On insulators without a U in our tests, it told rightly whether a magnet has a net moment or is an antiferromagnet in 124 of 135, missed measured ordered moments by 0.4 μB on average, and gave an order to 9 of 22 that really have none. Its competing phases and elements may have used any of our builds. Put on one zero, their energies agreed within 0.13 meV per atom in nine of ten, but about one magnetic run in fifty ended in another state."}, "notes": ["The moments are spins alone, and a site's is that within a sphere whose radius is about 0.4 of its atom's shortest bond.", "A label such as Br1 counts that element's sites, in the structure's order.", "Without a U, the gap in r²SCAN+rVV10 of a compound with moments on an open d shell can be several times too narrow."], "caution": "Some of these results are doubtful; see the notes after them.", "values": {"magnetic_order": "antiferromagnetic", "kind_of_order_is_decided_in_this_method": true, "net_moment_μB_per_formula_unit": 0.0, "site_moments_μB": {"Fe": [3.78, -3.78], "Br1": [0.16, -0.16], "Br2": [0.15, -0.15]}, "list_of_orders": [{"order": "the ground state's order (spins opposed in none of the Fe–Fe pairs at 6.70 Å and all at 7.39 Å)", "energy_meV_per_magnetic_atom": -0.5}, {"order": "spins opposed in none of the Fe–Fe pairs at 6.70 Å and 2/3 at 7.39 Å", "energy_meV_per_magnetic_atom": -0.4}, {"order": "spins opposed in none of the Fe–Fe pairs at 6.70 Å and 1/3 at 7.39 Å", "energy_meV_per_magnetic_atom": -0.2}, {"order": "parallel spins", "energy_meV_per_magnetic_atom": 0}, {"order": "spins opposed in all of the Fe–Fe pairs at 6.70 Å and all at 7.39 Å", "energy_meV_per_magnetic_atom": 0.3}]}, "structure": {"cell": {"a": 12.753, "c": 6.699}, "sites": [["Zn", "1a", 0, 0, 0], ["Fe", "2d", "1/3", "2/3", 0.045], ["C", "6g", 0.0012, 0.3849, 0.4143], ["C", "6g", 0.0295, 0.7949, 0.7864], ["N", "6g", 0.0333, 0.2996, 0.3329], ["N", "6g", 0.0371, 0.1544, 0.1795], ["N", "6g", 0.0785, 0.8582, 0.2809], ["N", "6g", 0.1401, 0.3079, 0.3736], ["H", "6g", 0.0001, 0.3787, 0.5764], ["H", "6g", 0.0688, 0.4753, 0.3654], ["H", "6g", 0.0881, 0.6387, 0.6408], ["H", "6g", 0.1193, 0.8235, 0.8415], ["Br", "2d", "1/3", "2/3", 0.3935], ["Br", "6g", 0.1587, 0.4942, 0.9265]], "relaxed_in": "r²SCAN+rVV10", "starting_structure": "a measured one from the Crystallography Open Database"}, "ground_state": {"method": "r²SCAN+rVV10", "program": "dft", "energy_above_hull_meV_per_atom": 289}, "notes_on_the_results": {"notes": ["By their coarse meshes of k-points, the list's energies can be several meV off.", "Its volume ends 6% smaller than in the measured structure from which it began. The calculation leaves out thermal and zero-point expansion.", "Spins are parallel out to 6.70 Å, and opposed in all of the Fe–Fe pairs at 7.39 Å and in all at 9.56 Å. The spins form alternating (100) layers, 3.7 to 7.4 Å apart. With its spins parallel, the net moment is 10.00 μB per formula unit, which counts the spin outside the spheres too.", "This is the lowest state found from nine collinear starts. The list's distances and energies, per Fe, are from rougher runs with fewer k-points, on the structure relaxed from parallel spins. With the full k-points, and relaxed only where that promised a gain, this state lies 0.5 meV per Fe below parallel spins. Relaxing this order promised next to no gain, so its structure is the one to which the parallel start relaxed. The list leaves out further states, from +0.5 up."]}}